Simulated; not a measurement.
{"formula": "Sr3RhTi2O9", "space_group": "P4/mmm", "property": "electric field gradients and quadrupole couplings", "method": {"name": "r²SCAN", "program": "dft", "known_error": "In our tests on 74 crystals, none a known magnet or with a U, 83 quadrupole couplings lay typically 10% from the measured ones, but small ones can be far off, and in four salts with nearly degenerate d orbitals Fe's Mössbauer splittings were mostly 1.6 to 3 times too large."}, "notes": ["The gradients are for atoms at rest. Vzz is the tensor's principal value of largest size. A coupling is the size of eQVzz/h, for the isotope's tabulated quadrupole moment Q (Stone, IAEA, INDC(NDS)-0833, 2021). A site's number counts its element's sites in the structure's order.", "The gradients are those of the magnetic state, whose order, uneven filling of the orbitals or slight distortion can give a site a gradient or an asymmetry that the structure's symmetry forbids. Where it makes a site's atoms differ, the largest is given. An NQR line leaves out the hyperfine field of that order, which would split it.", "The remaining notes are on the crystal's structure and ground state.", "Without a U, r²SCAN can turn an insulating oxide or halide with moments into a metal.", "r²SCAN can give a metal moments that are too large, or that the real one lacks, and can choose the wrong order."], "caution": "The crystal's structure or ground state is in some doubt; see the notes after the results.", "values": {"sites": {"Sr1": {"Vzz_1e21_V_per_m2": 0.0}, "Sr2": {"Vzz_1e21_V_per_m2": 0.28, "asymmetry": 0.0, "isotope": "87Sr", "quadrupole_coupling_size_MHz": 2.05, "highest_NQR_line_MHz": 0.342}, "Rh": {"Vzz_1e21_V_per_m2": -4.46, "asymmetry": 0.0}, "Ti": {"Vzz_1e21_V_per_m2": 0.51, "asymmetry": 0.0, "Vzz_axis": "along c (towards a neighbouring O)", "isotope": "49Ti", "quadrupole_coupling_size_MHz": 3.06, "highest_NQR_line_MHz": 0.656}, "O1": {"Vzz_1e21_V_per_m2": 2.31, "asymmetry": 0.0, "isotope": "17O", "quadrupole_coupling_size_MHz": 1.43, "highest_NQR_line_MHz": 0.428}, "O2": {"Vzz_1e21_V_per_m2": 14.0, "asymmetry": 0.02, "isotope": "17O", "quadrupole_coupling_size_MHz": 8.64, "highest_NQR_line_MHz": 2.59}, "O3": {"Vzz_1e21_V_per_m2": 8.87, "asymmetry": 0.0, "isotope": "17O", "quadrupole_coupling_size_MHz": 5.49, "highest_NQR_line_MHz": 1.65}, "O4": {"Vzz_1e21_V_per_m2": 1.63, "asymmetry": 0.19, "isotope": "17O", "quadrupole_coupling_size_MHz": 1.01, "highest_NQR_line_MHz": 0.301}}}, "structure": {"cell": {"a": 3.913, "c": 11.739}, "sites": [["Sr", "1a", 0, 0, 0], ["Sr", "2g", 0, 0, 0.3315], ["Rh", "1d", 0.5, 0.5, 0.5], ["Ti", "2h", 0.5, 0.5, 0.166], ["O", "1c", 0.5, 0.5, 0], ["O", "2e", 0, 0.5, 0.5], ["O", "2h", 0.5, 0.5, 0.3307], ["O", "4i", 0, 0.5, 0.1653]], "relaxed_in": "r²SCAN", "starting_structure": "a calculated one, made by putting other elements into a structure from the Materials Project or the Crystallography Open Database and relaxing it with the learned potential PET-OMat"}, "ground_state": {"method": "r²SCAN", "program": "dft", "energy_above_hull_meV_per_atom": 20, "magnetic_order": "ferromagnetic", "kind_of_order_is_decided_in_this_method": false}, "notes_on_the_results": {"notes": ["At Sr1, Vzz is under 0.005 in size, and is counted as zero.", "At Sr2, Rh, O1, O2, O3 and O4, a coarser mesh of k-points may change the gradient by up to a quarter, or by 0.04 × 10²¹ V/m² where it is small.", "The remaining notes are on the crystal's structure and ground state.", "Another structure of this formula, one from Alexandria in space group P-3m1, lies 20 meV per atom below the crystal.", "The magnetic order is undecided, since the lowest states are too close to rank with confidence.", "The ground state leaves out spin–orbit coupling, which is strong on Rh, and can change or remove the moments, and with them the order and any gap."]}, "run_times": {"this_property": ["r²SCAN single point with electric field gradients, 2 runs (15 atoms, spin-polarised): 21 s (486 k-points) and 38 s (1,024 k-points) on 16 vCPUs (AMD EPYC)."]}}